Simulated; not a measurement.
{"formula": "Fe4PdAl5", "space_group": "P4/mmm", "property": "electric field gradients and quadrupole couplings", "method": {"name": "r²SCAN", "program": "our DFT code", "known_error": "In our tests on 74 crystals, none a known magnet or with a U, 83 quadrupole couplings lay typically 10% from the measured ones, but small ones can be far off, and in four salts with nearly degenerate d orbitals Fe's Mössbauer splittings were mostly 1.6 to 3 times too large."}, "notes": ["The gradients are for atoms at rest. Vzz is the tensor's principal value of largest size. A coupling is the size of eQVzz/h, for the isotope's tabulated quadrupole moment Q (Stone, IAEA, INDC(NDS)-0833, 2021). A site's number counts its element's sites in the structure's order.", "The gradient at Pd is what is left of large parts that cancel. In our repeats of gradients over 0.3 × 10²¹ V/m² that passed our other checks, our DFT code's and VASP's sizes differed by over a quarter at 3 of 36 sites of Pd and 12 of 55 of Pt.", "The gradients are those of the magnetic state, whose order, uneven filling of the orbitals or slight distortion can give a site a gradient or an asymmetry that the structure's symmetry forbids. Where it makes a site's atoms differ, the largest is given. An NQR line leaves out the hyperfine field of that order, which would split it.", "The remaining notes are on the crystal's structure and ground state.", "r²SCAN puts the magnetic metals Cr, Fe and Co too low in energy beside many of their compounds, so one that has been made can seem unstable, most of all where that element is among its competing phases.", "r²SCAN can give a metal moments that are too large, or that the real one lacks, and can choose the wrong order."], "caution": "Some of these results are doubtful; see the notes after them.", "structure": {"cell": {"a": 2.982, "c": 14.273}, "sites": [["Fe", "2g", 0, 0, 0.2098], ["Fe", "2g", 0, 0, 0.4056], ["Pd", "1a", 0, 0, 0], ["Al", "1d", 0.5, 0.5, 0.5], ["Al", "2h", 0.5, 0.5, 0.1125], ["Al", "2h", 0.5, 0.5, 0.3038]], "relaxed_in": "r²SCAN", "starting_structure": "a calculated one from the Alexandria database"}, "values": {"sites": {"Fe1": {"Vzz_1e21_V_per_m2": 1.27, "asymmetry": 0.0}, "Fe2": {"Vzz_1e21_V_per_m2": 0.38, "asymmetry": 0.0}, "Pd": {"Vzz_1e21_V_per_m2": -2.08, "asymmetry": 0.0, "isotope": "105Pd", "quadrupole_coupling_size_MHz": 33.2, "highest_NQR_line_MHz": 9.95}, "Al1": {"Vzz_1e21_V_per_m2": 0.53, "asymmetry": 0.0, "Vzz_axis": "along c (towards a neighbouring Al)", "isotope": "27Al", "quadrupole_coupling_size_MHz": 1.87, "highest_NQR_line_MHz": 0.561}, "Al2": {"Vzz_1e21_V_per_m2": 0.07, "asymmetry": 0.0, "Vzz_axis": "along c (towards a neighbouring Al)", "isotope": "27Al", "quadrupole_coupling_size_MHz": 0.243, "highest_NQR_line_MHz": 0.073}, "Al3": {"Vzz_1e21_V_per_m2": 0.08, "asymmetry": 0.0, "Vzz_axis": "along c (towards a neighbouring Al)", "isotope": "27Al", "quadrupole_coupling_size_MHz": 0.285, "highest_NQR_line_MHz": 0.086}}}, "ground_state": {"method": "r²SCAN", "program": "our DFT code", "energy_above_hull_meV_per_atom": 42, "magnetic_order": "antiferromagnetic"}, "notes_on_the_results": {"notes": ["At Al2, a coarser mesh of k-points changes the gradient by 11%.", "By Löwdin's projections, Al1's p orbital along the axis of Vzz holds 0.82 electrons, and the two across it 0.85 each on average; Al2's p orbital along the axis of Vzz holds 0.78 electrons, and the two across it 0.80 each on average; Al3's p orbital along the axis of Vzz holds 0.81 electrons, and the two across it 0.83 each on average. These counts move charge from anions to cations, so they compare only between sites with like neighbours, and to about 0.03 electron. In our tests an imbalance of under 0.2 electron followed the gradient poorly.", "At Fe1, Fe2 and Pd, a coarser mesh of k-points may change the gradient by up to a quarter, or by 0.04 × 10²¹ V/m² where it is small."]}, "run_times": {"this_property": ["Our DFT code, r²SCAN single point with electric field gradients, 2 runs (20 atoms, spin-polarised): 33 s (392 k-points) and 36 s (726 k-points) on 16 vCPUs (AMD EPYC).", "Our DFT code, r²SCAN single point (20 atoms, 392 k-points, spin-polarised): 36 s on 16 vCPUs (AMD EPYC).", "Together these used 28 vCPU-minutes."]}}